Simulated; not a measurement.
{"formula": "NH4NaLi2(SO4)2", "space_group": "C2", "property": "refractive index and optical absorption", "method": {"name": "r²SCAN by independent particles, moved to HSE06's gap, without excitons, local fields, phonons or spin–orbit coupling", "program": "dft", "known_error": "In our tests on 54 crystals with direct gaps over 1.2 eV, it missed the refractive index measured below the gap by 3% on average, while Abbe numbers were about a quarter too high, and absorption near the edge was often only half the measured."}, "notes": ["The onsets share the error of HSE06's gap. In our tests on 19 crystals other than halides to which it gave over 6 eV, HSE06 missed the measured gap, mostly an edge of absorption, by 0.65 eV on average, and was usually too narrow.", "The remaining notes are on the crystal's structure and ground state.", "The gap in r²SCAN is typically 20 to 30% too narrow, by our tests."], "values": {"refractive_index_at_long_wavelengths": 1.51, "electronic_permittivity": 2.29, "refractive_index_at_589_nm": 1.52, "birefringence_at_long_wavelengths": 0.005, "birefringence_at_589_nm": 0.005, "abbe_number": 86, "onset_of_direct_absorption_at_1_per_μm_eV": 8.52, "onset_above_band_gap_eV": 1.35, "onset_of_direct_absorption_at_10_per_μm_eV": 9.45, "direct_absorption_at_589_nm_per_μm": 0, "efficiency_of_an_ideal_solar_cell_0.5_μm_thick_by_direct_absorption_percent": 0.0}, "structure": {"cell": {"a": 27.674, "b": 4.963, "c": 8.232, "beta": 91.26}, "sites": [["Na", "2a", 0, 0, 0], ["Na", "4c", 0.1281, 0.9951, 0.1539], ["Li", "4c", 0.064, 0.4637, 0.847], ["Li", "4c", 0.1194, 0.4604, 0.5213], ["Li", "4c", 0.1898, 0.95, 0.4959], ["N", "2b", 0, 0.027, 0.5], ["N", "4c", 0.2128, 0.4718, 0.8457], ["H", "4c", 0.0146, 0.9125, 0.5923], ["H", "4c", 0.0266, 0.1468, 0.4519], ["H", "4c", 0.1883, 0.6265, 0.8285], ["H", "4c", 0.2087, 0.3246, 0.7599], ["H", "4c", 0.2071, 0.3931, 0.9602], ["H", "4c", 0.2471, 0.5502, 0.8391], ["S", "4c", 0.0509, 0.4672, 0.2033], ["S", "4c", 0.1127, 0.9579, 0.7461], ["S", "4c", 0.2072, 0.4568, 0.3123], ["O", "4c", 0.0006, 0.3672, 0.1949], ["O", "4c", 0.0524, 0.7635, 0.1925], ["O", "4c", 0.065, 0.841, 0.7832], ["O", "4c", 0.0731, 0.3727, 0.359], ["O", "4c", 0.0779, 0.3476, 0.0667], ["O", "4c", 0.1074, 0.2518, 0.7159], ["O", "4c", 0.1312, 0.8292, 0.5961], ["O", "4c", 0.1473, 0.9106, 0.8817], ["O", "4c", 0.1813, 0.327, 0.4482], ["O", "4c", 0.1897, 0.7374, 0.2942], ["O", "4c", 0.1972, 0.3002, 0.1619], ["O", "4c", 0.2404, 0.956, 0.6531]], "relaxed_in": "r²SCAN", "starting_structure": "a measured one from the Crystallography Open Database"}, "ground_state": {"method": "r²SCAN", "program": "dft", "energy_above_hull_meV_per_atom": 0, "magnetic_order": "none"}, "notes_on_the_results": {"notes": ["Every transition is moved up by 1.20 eV, which makes the least direct gap 7.24 eV, as in HSE06. The band gap in HSE06 is 7.16 eV, and without phonons nothing is absorbed between the two.", "The transition across r²SCAN's least direct gap, at Γ, is forbidden or nearly so: its Kane energy 2|p|²/m is under 0.01 eV. The first transition at that point whose mean Kane energy is 1 eV or more lies 1.74 eV higher.", "Direct absorption that is under 1 per μm, but can still matter in a thick piece, begins at the least direct gap of 7.24 eV.", "Some polarisation reaches 1 per μm at 8.38 eV, and at 8.55 eV all of them do, a spread of 0.17 eV. The first polarisation lies at 24° from a and the last at 33° from c, 82° apart.", "Up to 14 eV, the mean ε₂, smoothed by 0.1 eV, has a peak of 3.1 at 11.5 eV."]}, "run_times": {"this_property": ["HSE06 single point with band energies (54 atoms, 15 k-points, bands at 5 k-points): 51 s on 16 vCPUs (AMD EPYC).", "r²SCAN single point with independent-particle optics (54 atoms, 36 k-points, 269 bands, k·p interpolation between the k-points): 76 s on 16 vCPUs (AMD EPYC).", "r²SCAN single point with independent-particle optics (54 atoms, 36 k-points, 1 k-point for the optics, 97 empty bands): 34 s on 16 vCPUs (AMD EPYC).", "Together these used 43 vCPU-minutes."]}}